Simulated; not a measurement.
{"series": "the passivants of one O vacancy (at O221, a vacancy of O) in a stack of SiO₂ on the polar faces of 4H-SiC, by the passivant", "what_changes": "the passivant", "about": "These values are gathered from the members' own records, and the series may have further members that aren't given here. A pair of members is compared in the methods that have both. The methods disagree on it if two put it in opposite orders, each by more than any stated margin, and it's otherwise too close to tell if one is within that margin. Signs are counted likewise. A percentage is null where the mean size is within the margin. Agreement between methods doesn't show that they're right.", "quantities": [{"quantity": "the binding energy against the free atoms or radicals, in eV, with the Fermi level at mid-gap in 4H-SiC", "methods_and_checks": ["Plane-wave PAW DFT, with waves that fade out about a cutoff of 510 eV and end at 561, the one k-point (¼, ¼, ¼) and 0.01 eV of Gaussian smearing. The meta-GGA r²SCAN and the screened hybrid HSE06 each relaxed all the atoms, at a fixed lattice. The learned potential PET-MAD proposed the forms. Each defect is in its lowest held charge, and a group such as OH is whole unless a note says otherwise. A layer's band edges are calculated apart, in the same functional on a k-mesh, and lined up by the potential at its inner atoms. They are the bulk material's, and lack a thin layer's confinement, though a monolayer's are those of the lone sheet. A crystal's have r²SCAN's shift from spin–orbit coupling, which nothing else has, and a glass's lie in the tails of its bands. Against 10 measured activation energies of H₂'s reaction with dangling bonds and of the H's loss, with zero-point terms, HSE06 was 0.35 eV off on average (16% of their size). That missed our marks, but beat predicting no change between like cases. The others' mean misses were: HISS 0.36 eV (17%), r²SCAN 0.39 eV (18%). At the Si and Ge of a channel, its barriers counted from H₂ in the gas were on average 0.33 eV too low (21%), and its energies to free an H atom 0.48 eV too high (18%). Some of the measured barriers count from H₂ dissolved in the oxide, which could move that first error by 0.1 eV (6%) either way. Those are all in Si, SiGe, SiC or SiO₂, and no other material's, passivant's or step's energy was checked. r²SCAN's anharmonic X–H stretches were on average 2.6% from 12 measured ones, some of them on free surfaces. That failed our check, as it did no better between like cases than predicting no change. Against 10 measured levels of dangling bonds at Si and SiC under SiO₂, HSE06 was 0.58 eV off on average (28% of the gap). That failed our check, as it did no better between like cases than predicting no change. On Si its +1/0 levels were on average 0.31 eV too low (28%), and its 0/−1 levels 0.13 eV too high (12%). On SiC those of a C adatom over a second-layer C, which may not be the measured centre, were 2.01 eV too high (62%). On the hollow site, which was tried afterwards, its +1/0 level was 0.43 eV too low (13%), and its 0/−1 level 0.92 eV too high (28%). Against 46 measured levels of main-group defects in bulk crystals, placed in the middle of such stacks' channels, HSE06 gave a value for 43, and was 0.13 eV off on average (7% of the gap). That missed our marks, but beat predicting no change between like cases. Against 24 measured levels of transition metals placed likewise, HSE06 was 0.18 eV off on average (13% of the gap). That passed our check. Against 9 measured levels in insulators, which are less surely assigned, HSE06 gave a value for 7, and was 0.54 eV off on average (8% of the insulator's calculated gap), mostly too low. That missed our marks, but beat predicting no change between like cases. Against 36 measured valence offsets at insulators, HSE06 was 0.73 eV off on average (36% of their size), mostly too low. That missed our marks, but beat predicting no change between like cases. HSE06's isotropic hyperfine couplings were a median of 22% from 9 measured ones. That missed our marks, but beat predicting no change between like cases. For SiO₂ on the polar faces of 4H-SiC, the HSE06 barrier for holes from 4H-SiC into amorphous SiO₂, at its (0001) face, is 0.64 eV (23%) under the median of 4 laboratories' measurements, which span 1.1 eV. For SiO₂ on the polar faces of 4H-SiC, the HSE06 barrier for electrons from the valence edge of 4H-SiC into amorphous SiO₂, at its (0001) face, is 0.72 eV (12%) under one laboratory's measurement."], "members": [{"member": "2 F", "HSE06": 11.27, "HISS": 11.8, "r²SCAN": 11.69}, {"member": "2 H", "note": "In HSE06's charge +4 the passivant has left the vacancy's neighbours, and bonds only to O251 and O267. That charge's energies and levels are those of the open vacancy with the passivant beside it. In HSE06's charge +3 the passivant has left the vacancy's neighbours, and bonds only to O251 and O267. That charge's energies and levels are those of the open vacancy with the passivant beside it. In HSE06's charge +2 the passivant has left the vacancy's neighbours, and bonds only to O190 and O265. That charge's energies and levels are those of the open vacancy with the passivant beside it. In HSE06's charge +1 the passivant has left the vacancy's neighbours, and bonds only to O190 and O265. That charge's energies and levels are those of the open vacancy with the passivant beside it.", "HSE06": 6.0, "HISS": 6.33, "r²SCAN": 6.14}, {"member": "F", "note": "At mid-gap HSE06 has the charge 0 when bare, and +1 with the passivant.", "HSE06": 5.28, "HISS": 5.66, "r²SCAN": 5.33}, {"member": "H", "note": "At mid-gap HSE06 has the charge 0 when bare, and +1 with the passivant. In HSE06's charge +3 the passivant has left the vacancy's neighbours, and bonds only to O251. That charge's energies and levels are those of the open vacancy with the passivant beside it. In HSE06's charge +2 the passivant has left the vacancy's neighbours, and bonds only to O251. That charge's energies and levels are those of the open vacancy with the passivant beside it.", "HSE06": 2.02, "HISS": 2.2, "r²SCAN": 2.0}, {"member": "NH", "HSE06": 6.99, "HISS": 7.26, "r²SCAN": 7.08}], "agreement": {"margin": 0.05, "all methods": {"on_each_member's_sign": {"agree": 5, "disagree": 0}, "on_each_pair's_order": {"agree": 10, "disagree": 0}}, "HISS against HSE06": {"on_each_member's_sign": {"agree": 5, "disagree": 0}, "on_each_pair's_order": {"agree": 10, "disagree": 0}, "mean_difference": 0.338, "mean_absolute_difference_as_percent_of_the_mean_size": 5.4, "mean_absolute_difference_in_changes_between_members_as_percent_of_their_mean_size": 4.0}, "r²SCAN against HSE06": {"on_each_member's_sign": {"agree": 5, "disagree": 0}, "on_each_pair's_order": {"agree": 10, "disagree": 0}, "mean_difference": 0.136, "mean_absolute_difference_as_percent_of_the_mean_size": 2.3, "mean_absolute_difference_in_changes_between_members_as_percent_of_their_mean_size": 4.8}}}, {"quantity": "the energy that passivation takes up, in eV, with atoms exchanged with their elements and the Fermi level at mid-gap in 4H-SiC", "methods_and_checks": ["Plane-wave PAW DFT, with waves that fade out about a cutoff of 510 eV and end at 561, the one k-point (¼, ¼, ¼) and 0.01 eV of Gaussian smearing. The meta-GGA r²SCAN and the screened hybrid HSE06 each relaxed all the atoms, at a fixed lattice. The learned potential PET-MAD proposed the forms. Each defect is in its lowest held charge, and a group such as OH is whole unless a note says otherwise. A layer's band edges are calculated apart, in the same functional on a k-mesh, and lined up by the potential at its inner atoms. They are the bulk material's, and lack a thin layer's confinement, though a monolayer's are those of the lone sheet. A crystal's have r²SCAN's shift from spin–orbit coupling, which nothing else has, and a glass's lie in the tails of its bands. Against 10 measured activation energies of H₂'s reaction with dangling bonds and of the H's loss, with zero-point terms, HSE06 was 0.35 eV off on average (16% of their size). That missed our marks, but beat predicting no change between like cases. The others' mean misses were: HISS 0.36 eV (17%), r²SCAN 0.39 eV (18%). At the Si and Ge of a channel, its barriers counted from H₂ in the gas were on average 0.33 eV too low (21%), and its energies to free an H atom 0.48 eV too high (18%). Some of the measured barriers count from H₂ dissolved in the oxide, which could move that first error by 0.1 eV (6%) either way. Those are all in Si, SiGe, SiC or SiO₂, and no other material's, passivant's or step's energy was checked. r²SCAN's anharmonic X–H stretches were on average 2.6% from 12 measured ones, some of them on free surfaces. That failed our check, as it did no better between like cases than predicting no change. Against 10 measured levels of dangling bonds at Si and SiC under SiO₂, HSE06 was 0.58 eV off on average (28% of the gap). That failed our check, as it did no better between like cases than predicting no change. On Si its +1/0 levels were on average 0.31 eV too low (28%), and its 0/−1 levels 0.13 eV too high (12%). On SiC those of a C adatom over a second-layer C, which may not be the measured centre, were 2.01 eV too high (62%). On the hollow site, which was tried afterwards, its +1/0 level was 0.43 eV too low (13%), and its 0/−1 level 0.92 eV too high (28%). Against 46 measured levels of main-group defects in bulk crystals, placed in the middle of such stacks' channels, HSE06 gave a value for 43, and was 0.13 eV off on average (7% of the gap). That missed our marks, but beat predicting no change between like cases. Against 24 measured levels of transition metals placed likewise, HSE06 was 0.18 eV off on average (13% of the gap). That passed our check. Against 9 measured levels in insulators, which are less surely assigned, HSE06 gave a value for 7, and was 0.54 eV off on average (8% of the insulator's calculated gap), mostly too low. That missed our marks, but beat predicting no change between like cases. Against 36 measured valence offsets at insulators, HSE06 was 0.73 eV off on average (36% of their size), mostly too low. That missed our marks, but beat predicting no change between like cases. HSE06's isotropic hyperfine couplings were a median of 22% from 9 measured ones. That missed our marks, but beat predicting no change between like cases. For SiO₂ on the polar faces of 4H-SiC, the HSE06 barrier for holes from 4H-SiC into amorphous SiO₂, at its (0001) face, is 0.64 eV (23%) under the median of 4 laboratories' measurements, which span 1.1 eV. For SiO₂ on the polar faces of 4H-SiC, the HSE06 barrier for electrons from the valence edge of 4H-SiC into amorphous SiO₂, at its (0001) face, is 0.72 eV (12%) under one laboratory's measurement."], "members": [{"member": "2 F", "HSE06": -9.72, "HISS": -10.5, "r²SCAN": -9.98}, {"member": "2 H", "note": "In HSE06's charge +4 the passivant has left the vacancy's neighbours, and bonds only to O251 and O267. That charge's energies and levels are those of the open vacancy with the passivant beside it. In HSE06's charge +3 the passivant has left the vacancy's neighbours, and bonds only to O251 and O267. That charge's energies and levels are those of the open vacancy with the passivant beside it. In HSE06's charge +2 the passivant has left the vacancy's neighbours, and bonds only to O190 and O265. That charge's energies and levels are those of the open vacancy with the passivant beside it. In HSE06's charge +1 the passivant has left the vacancy's neighbours, and bonds only to O190 and O265. That charge's energies and levels are those of the open vacancy with the passivant beside it.", "HSE06": -1.47, "HISS": -1.81, "r²SCAN": -1.47}, {"member": "F", "note": "At mid-gap HSE06 has the charge 0 when bare, and +1 with the passivant.", "HSE06": -4.5, "HISS": -5.01, "r²SCAN": -4.47}, {"member": "H", "note": "At mid-gap HSE06 has the charge 0 when bare, and +1 with the passivant. In HSE06's charge +3 the passivant has left the vacancy's neighbours, and bonds only to O251. That charge's energies and levels are those of the open vacancy with the passivant beside it. In HSE06's charge +2 the passivant has left the vacancy's neighbours, and bonds only to O251. That charge's energies and levels are those of the open vacancy with the passivant beside it.", "HSE06": 0.24, "HISS": 0.06, "r²SCAN": 0.34}, {"member": "NH", "HSE06": -3.52, "HISS": -3.96, "r²SCAN": -3.63}], "agreement": {"margin": 0.05, "all methods": {"on_each_member's_sign": {"agree": 5, "disagree": 0}, "on_each_pair's_order": {"agree": 10, "disagree": 0}}, "HISS against HSE06": {"on_each_member's_sign": {"agree": 5, "disagree": 0}, "on_each_pair's_order": {"agree": 10, "disagree": 0}, "mean_difference": -0.45, "mean_absolute_difference_as_percent_of_the_mean_size": 11.6, "mean_absolute_difference_in_changes_between_members_as_percent_of_their_mean_size": 6.0}, "r²SCAN against HSE06": {"on_each_member's_sign": {"agree": 5, "disagree": 0}, "on_each_pair's_order": {"agree": 10, "disagree": 0}, "mean_difference": -0.048, "mean_absolute_difference_as_percent_of_the_mean_size": 2.6, "mean_absolute_difference_in_changes_between_members_as_percent_of_their_mean_size": 3.7}}}, {"quantity": "the level +3/+2 with the passivant, in eV over the valence edge of 4H-SiC", "methods_and_checks": ["Plane-wave PAW DFT, with waves that fade out about a cutoff of 510 eV and end at 561, the one k-point (¼, ¼, ¼) and 0.01 eV of Gaussian smearing. The meta-GGA r²SCAN and the screened hybrid HSE06 each relaxed all the atoms, at a fixed lattice. The learned potential PET-MAD proposed the forms. Each defect is in its lowest held charge, and a group such as OH is whole unless a note says otherwise. A layer's band edges are calculated apart, in the same functional on a k-mesh, and lined up by the potential at its inner atoms. They are the bulk material's, and lack a thin layer's confinement, though a monolayer's are those of the lone sheet. A crystal's have r²SCAN's shift from spin–orbit coupling, which nothing else has, and a glass's lie in the tails of its bands. Against 10 measured activation energies of H₂'s reaction with dangling bonds and of the H's loss, with zero-point terms, HSE06 was 0.35 eV off on average (16% of their size). That missed our marks, but beat predicting no change between like cases. The others' mean misses were: HISS 0.36 eV (17%), r²SCAN 0.39 eV (18%). At the Si and Ge of a channel, its barriers counted from H₂ in the gas were on average 0.33 eV too low (21%), and its energies to free an H atom 0.48 eV too high (18%). Some of the measured barriers count from H₂ dissolved in the oxide, which could move that first error by 0.1 eV (6%) either way. Those are all in Si, SiGe, SiC or SiO₂, and no other material's, passivant's or step's energy was checked. r²SCAN's anharmonic X–H stretches were on average 2.6% from 12 measured ones, some of them on free surfaces. That failed our check, as it did no better between like cases than predicting no change. Against 10 measured levels of dangling bonds at Si and SiC under SiO₂, HSE06 was 0.58 eV off on average (28% of the gap). That failed our check, as it did no better between like cases than predicting no change. On Si its +1/0 levels were on average 0.31 eV too low (28%), and its 0/−1 levels 0.13 eV too high (12%). On SiC those of a C adatom over a second-layer C, which may not be the measured centre, were 2.01 eV too high (62%). On the hollow site, which was tried afterwards, its +1/0 level was 0.43 eV too low (13%), and its 0/−1 level 0.92 eV too high (28%). Against 46 measured levels of main-group defects in bulk crystals, placed in the middle of such stacks' channels, HSE06 gave a value for 43, and was 0.13 eV off on average (7% of the gap). That missed our marks, but beat predicting no change between like cases. Against 24 measured levels of transition metals placed likewise, HSE06 was 0.18 eV off on average (13% of the gap). That passed our check. Against 9 measured levels in insulators, which are less surely assigned, HSE06 gave a value for 7, and was 0.54 eV off on average (8% of the insulator's calculated gap), mostly too low. That missed our marks, but beat predicting no change between like cases. Against 36 measured valence offsets at insulators, HSE06 was 0.73 eV off on average (36% of their size), mostly too low. That missed our marks, but beat predicting no change between like cases. HSE06's isotropic hyperfine couplings were a median of 22% from 9 measured ones. That missed our marks, but beat predicting no change between like cases. For SiO₂ on the polar faces of 4H-SiC, the HSE06 barrier for holes from 4H-SiC into amorphous SiO₂, at its (0001) face, is 0.64 eV (23%) under the median of 4 laboratories' measurements, which span 1.1 eV. For SiO₂ on the polar faces of 4H-SiC, the HSE06 barrier for electrons from the valence edge of 4H-SiC into amorphous SiO₂, at its (0001) face, is 0.72 eV (12%) under one laboratory's measurement."], "members": [{"member": "2 H", "note": "In HSE06 these two charges are never the lowest together. In HSE06's charge +4 the passivant has left the vacancy's neighbours, and bonds only to O251 and O267. That charge's energies and levels are those of the open vacancy with the passivant beside it. In HSE06's charge +3 the passivant has left the vacancy's neighbours, and bonds only to O251 and O267. That charge's energies and levels are those of the open vacancy with the passivant beside it. In HSE06's charge +2 the passivant has left the vacancy's neighbours, and bonds only to O190 and O265. That charge's energies and levels are those of the open vacancy with the passivant beside it. In HSE06's charge +1 the passivant has left the vacancy's neighbours, and bonds only to O190 and O265. That charge's energies and levels are those of the open vacancy with the passivant beside it.", "HSE06": -3.15, "HISS": -2.71, "TASK": -4.34, "r²SCAN": -3.48}, {"member": "H", "note": "In HSE06 these two charges are never the lowest together. In HSE06's charge +3 the passivant has left the vacancy's neighbours, and bonds only to O251. That charge's energies and levels are those of the open vacancy with the passivant beside it. In HSE06's charge +2 the passivant has left the vacancy's neighbours, and bonds only to O251. That charge's energies and levels are those of the open vacancy with the passivant beside it.", "HSE06": 0.3, "HISS": 0.61, "TASK": -0.05, "r²SCAN": -0.22}], "agreement": {"margin": 0.05, "HISS against HSE06": {"on_each_member's_sign": {"agree": 2, "disagree": 0}, "on_each_pair's_order": {"agree": 1, "disagree": 0}, "mean_difference": 0.375, "mean_absolute_difference_as_percent_of_the_mean_size": 21.7, "mean_absolute_difference_in_changes_between_members_as_percent_of_their_mean_size": 3.8}, "TASK against HSE06": {"on_each_member's_sign": {"agree": 1, "disagree": 0, "too_close_to_tell": 1}, "on_each_pair's_order": {"agree": 1, "disagree": 0}, "mean_difference": -0.77, "mean_absolute_difference_as_percent_of_the_mean_size": 44.6, "mean_absolute_difference_in_changes_between_members_as_percent_of_their_mean_size": 24.3}, "r²SCAN against HSE06": {"on_each_member's_sign": {"agree": 1, "disagree": 1}, "on_each_pair's_order": {"agree": 1, "disagree": 0}, "mean_difference": -0.425, "mean_absolute_difference_as_percent_of_the_mean_size": 24.6, "mean_absolute_difference_in_changes_between_members_as_percent_of_their_mean_size": 5.5}}}, {"quantity": "the level +2/+1 with the passivant, in eV over the valence edge of 4H-SiC", "methods_and_checks": ["Plane-wave PAW DFT, with waves that fade out about a cutoff of 510 eV and end at 561, the one k-point (¼, ¼, ¼) and 0.01 eV of Gaussian smearing. The meta-GGA r²SCAN and the screened hybrid HSE06 each relaxed all the atoms, at a fixed lattice. The learned potential PET-MAD proposed the forms. Each defect is in its lowest held charge, and a group such as OH is whole unless a note says otherwise. A layer's band edges are calculated apart, in the same functional on a k-mesh, and lined up by the potential at its inner atoms. They are the bulk material's, and lack a thin layer's confinement, though a monolayer's are those of the lone sheet. A crystal's have r²SCAN's shift from spin–orbit coupling, which nothing else has, and a glass's lie in the tails of its bands. Against 10 measured activation energies of H₂'s reaction with dangling bonds and of the H's loss, with zero-point terms, HSE06 was 0.35 eV off on average (16% of their size). That missed our marks, but beat predicting no change between like cases. The others' mean misses were: HISS 0.36 eV (17%), r²SCAN 0.39 eV (18%). At the Si and Ge of a channel, its barriers counted from H₂ in the gas were on average 0.33 eV too low (21%), and its energies to free an H atom 0.48 eV too high (18%). Some of the measured barriers count from H₂ dissolved in the oxide, which could move that first error by 0.1 eV (6%) either way. Those are all in Si, SiGe, SiC or SiO₂, and no other material's, passivant's or step's energy was checked. r²SCAN's anharmonic X–H stretches were on average 2.6% from 12 measured ones, some of them on free surfaces. That failed our check, as it did no better between like cases than predicting no change. Against 10 measured levels of dangling bonds at Si and SiC under SiO₂, HSE06 was 0.58 eV off on average (28% of the gap). That failed our check, as it did no better between like cases than predicting no change. On Si its +1/0 levels were on average 0.31 eV too low (28%), and its 0/−1 levels 0.13 eV too high (12%). On SiC those of a C adatom over a second-layer C, which may not be the measured centre, were 2.01 eV too high (62%). On the hollow site, which was tried afterwards, its +1/0 level was 0.43 eV too low (13%), and its 0/−1 level 0.92 eV too high (28%). Against 46 measured levels of main-group defects in bulk crystals, placed in the middle of such stacks' channels, HSE06 gave a value for 43, and was 0.13 eV off on average (7% of the gap). That missed our marks, but beat predicting no change between like cases. Against 24 measured levels of transition metals placed likewise, HSE06 was 0.18 eV off on average (13% of the gap). That passed our check. Against 9 measured levels in insulators, which are less surely assigned, HSE06 gave a value for 7, and was 0.54 eV off on average (8% of the insulator's calculated gap), mostly too low. That missed our marks, but beat predicting no change between like cases. Against 36 measured valence offsets at insulators, HSE06 was 0.73 eV off on average (36% of their size), mostly too low. That missed our marks, but beat predicting no change between like cases. HSE06's isotropic hyperfine couplings were a median of 22% from 9 measured ones. That missed our marks, but beat predicting no change between like cases. For SiO₂ on the polar faces of 4H-SiC, the HSE06 barrier for holes from 4H-SiC into amorphous SiO₂, at its (0001) face, is 0.64 eV (23%) under the median of 4 laboratories' measurements, which span 1.1 eV. For SiO₂ on the polar faces of 4H-SiC, the HSE06 barrier for electrons from the valence edge of 4H-SiC into amorphous SiO₂, at its (0001) face, is 0.72 eV (12%) under one laboratory's measurement."], "members": [{"member": "2 H", "note": "In HSE06 these two charges are never the lowest together. In HSE06's charge +4 the passivant has left the vacancy's neighbours, and bonds only to O251 and O267. That charge's energies and levels are those of the open vacancy with the passivant beside it. In HSE06's charge +3 the passivant has left the vacancy's neighbours, and bonds only to O251 and O267. That charge's energies and levels are those of the open vacancy with the passivant beside it. In HSE06's charge +2 the passivant has left the vacancy's neighbours, and bonds only to O190 and O265. That charge's energies and levels are those of the open vacancy with the passivant beside it. In HSE06's charge +1 the passivant has left the vacancy's neighbours, and bonds only to O190 and O265. That charge's energies and levels are those of the open vacancy with the passivant beside it.", "HSE06": 1.75, "HISS": 2.02, "TASK": 1.62, "r²SCAN": 1.28}, {"member": "H", "note": "In HSE06 these two charges are never the lowest together. In HSE06's charge +3 the passivant has left the vacancy's neighbours, and bonds only to O251. That charge's energies and levels are those of the open vacancy with the passivant beside it. In HSE06's charge +2 the passivant has left the vacancy's neighbours, and bonds only to O251. That charge's energies and levels are those of the open vacancy with the passivant beside it.", "HSE06": -1.95, "HISS": -1.66, "TASK": -3.69, "r²SCAN": -2.4}], "agreement": {"margin": 0.05, "HISS against HSE06": {"on_each_member's_sign": {"agree": 2, "disagree": 0}, "on_each_pair's_order": {"agree": 1, "disagree": 0}, "mean_difference": 0.28, "mean_absolute_difference_as_percent_of_the_mean_size": 15.1, "mean_absolute_difference_in_changes_between_members_as_percent_of_their_mean_size": 0.5}, "TASK against HSE06": {"on_each_member's_sign": {"agree": 2, "disagree": 0}, "on_each_pair's_order": {"agree": 1, "disagree": 0}, "mean_difference": -0.935, "mean_absolute_difference_as_percent_of_the_mean_size": 50.5, "mean_absolute_difference_in_changes_between_members_as_percent_of_their_mean_size": 43.5}, "r²SCAN against HSE06": {"on_each_member's_sign": {"agree": 2, "disagree": 0}, "on_each_pair's_order": {"agree": 1, "disagree": 0}, "mean_difference": -0.46, "mean_absolute_difference_as_percent_of_the_mean_size": 24.9, "mean_absolute_difference_in_changes_between_members_as_percent_of_their_mean_size": 0.5}}}, {"quantity": "the level +1/0 with the passivant, in eV over the valence edge of 4H-SiC", "methods_and_checks": ["Plane-wave PAW DFT, with waves that fade out about a cutoff of 510 eV and end at 561, the one k-point (¼, ¼, ¼) and 0.01 eV of Gaussian smearing. The meta-GGA r²SCAN and the screened hybrid HSE06 each relaxed all the atoms, at a fixed lattice. The learned potential PET-MAD proposed the forms. Each defect is in its lowest held charge, and a group such as OH is whole unless a note says otherwise. A layer's band edges are calculated apart, in the same functional on a k-mesh, and lined up by the potential at its inner atoms. They are the bulk material's, and lack a thin layer's confinement, though a monolayer's are those of the lone sheet. A crystal's have r²SCAN's shift from spin–orbit coupling, which nothing else has, and a glass's lie in the tails of its bands. Against 10 measured activation energies of H₂'s reaction with dangling bonds and of the H's loss, with zero-point terms, HSE06 was 0.35 eV off on average (16% of their size). That missed our marks, but beat predicting no change between like cases. The others' mean misses were: HISS 0.36 eV (17%), r²SCAN 0.39 eV (18%). At the Si and Ge of a channel, its barriers counted from H₂ in the gas were on average 0.33 eV too low (21%), and its energies to free an H atom 0.48 eV too high (18%). Some of the measured barriers count from H₂ dissolved in the oxide, which could move that first error by 0.1 eV (6%) either way. Those are all in Si, SiGe, SiC or SiO₂, and no other material's, passivant's or step's energy was checked. r²SCAN's anharmonic X–H stretches were on average 2.6% from 12 measured ones, some of them on free surfaces. That failed our check, as it did no better between like cases than predicting no change. Against 10 measured levels of dangling bonds at Si and SiC under SiO₂, HSE06 was 0.58 eV off on average (28% of the gap). That failed our check, as it did no better between like cases than predicting no change. On Si its +1/0 levels were on average 0.31 eV too low (28%), and its 0/−1 levels 0.13 eV too high (12%). On SiC those of a C adatom over a second-layer C, which may not be the measured centre, were 2.01 eV too high (62%). On the hollow site, which was tried afterwards, its +1/0 level was 0.43 eV too low (13%), and its 0/−1 level 0.92 eV too high (28%). Against 46 measured levels of main-group defects in bulk crystals, placed in the middle of such stacks' channels, HSE06 gave a value for 43, and was 0.13 eV off on average (7% of the gap). That missed our marks, but beat predicting no change between like cases. Against 24 measured levels of transition metals placed likewise, HSE06 was 0.18 eV off on average (13% of the gap). That passed our check. Against 9 measured levels in insulators, which are less surely assigned, HSE06 gave a value for 7, and was 0.54 eV off on average (8% of the insulator's calculated gap), mostly too low. That missed our marks, but beat predicting no change between like cases. Against 36 measured valence offsets at insulators, HSE06 was 0.73 eV off on average (36% of their size), mostly too low. That missed our marks, but beat predicting no change between like cases. HSE06's isotropic hyperfine couplings were a median of 22% from 9 measured ones. That missed our marks, but beat predicting no change between like cases. For SiO₂ on the polar faces of 4H-SiC, the HSE06 barrier for holes from 4H-SiC into amorphous SiO₂, at its (0001) face, is 0.64 eV (23%) under the median of 4 laboratories' measurements, which span 1.1 eV. For SiO₂ on the polar faces of 4H-SiC, the HSE06 barrier for electrons from the valence edge of 4H-SiC into amorphous SiO₂, at its (0001) face, is 0.72 eV (12%) under one laboratory's measurement."], "members": [{"member": "2 H", "note": "In HSE06 these two charges are never the lowest together. In HSE06's charge +4 the passivant has left the vacancy's neighbours, and bonds only to O251 and O267. That charge's energies and levels are those of the open vacancy with the passivant beside it. In HSE06's charge +3 the passivant has left the vacancy's neighbours, and bonds only to O251 and O267. That charge's energies and levels are those of the open vacancy with the passivant beside it. In HSE06's charge +2 the passivant has left the vacancy's neighbours, and bonds only to O190 and O265. That charge's energies and levels are those of the open vacancy with the passivant beside it. In HSE06's charge +1 the passivant has left the vacancy's neighbours, and bonds only to O190 and O265. That charge's energies and levels are those of the open vacancy with the passivant beside it.", "HSE06": -2.14, "HISS": -2.12, "TASK": -3.38, "r²SCAN": -2.68}, {"member": "F", "HSE06": 2.36, "HISS": 2.69, "TASK": 2.2, "r²SCAN": 1.87}, {"member": "H", "note": "In HSE06's charge +3 the passivant has left the vacancy's neighbours, and bonds only to O251. That charge's energies and levels are those of the open vacancy with the passivant beside it. In HSE06's charge +2 the passivant has left the vacancy's neighbours, and bonds only to O251. That charge's energies and levels are those of the open vacancy with the passivant beside it.", "HSE06": 1.74, "HISS": 1.95, "TASK": 1.64, "r²SCAN": 1.28}], "agreement": {"margin": 0.05, "HISS against HSE06": {"on_each_member's_sign": {"agree": 3, "disagree": 0}, "on_each_pair's_order": {"agree": 3, "disagree": 0}, "mean_difference": 0.187, "mean_absolute_difference_as_percent_of_the_mean_size": 9.0, "mean_absolute_difference_in_changes_between_members_as_percent_of_their_mean_size": 6.9}, "TASK against HSE06": {"on_each_member's_sign": {"agree": 3, "disagree": 0}, "on_each_pair's_order": {"agree": 3, "disagree": 0}, "mean_difference": -0.5, "mean_absolute_difference_as_percent_of_the_mean_size": 24.0, "mean_absolute_difference_in_changes_between_members_as_percent_of_their_mean_size": 25.3}, "r²SCAN against HSE06": {"on_each_member's_sign": {"agree": 3, "disagree": 0}, "on_each_pair's_order": {"agree": 3, "disagree": 0}, "mean_difference": -0.497, "mean_absolute_difference_as_percent_of_the_mean_size": 23.9, "mean_absolute_difference_in_changes_between_members_as_percent_of_their_mean_size": 1.8}}}, {"quantity": "the level 0/−1 with the passivant, in eV over the valence edge of 4H-SiC", "methods_and_checks": ["Plane-wave PAW DFT, with waves that fade out about a cutoff of 510 eV and end at 561, the one k-point (¼, ¼, ¼) and 0.01 eV of Gaussian smearing. The meta-GGA r²SCAN and the screened hybrid HSE06 each relaxed all the atoms, at a fixed lattice. The learned potential PET-MAD proposed the forms. Each defect is in its lowest held charge, and a group such as OH is whole unless a note says otherwise. A layer's band edges are calculated apart, in the same functional on a k-mesh, and lined up by the potential at its inner atoms. They are the bulk material's, and lack a thin layer's confinement, though a monolayer's are those of the lone sheet. A crystal's have r²SCAN's shift from spin–orbit coupling, which nothing else has, and a glass's lie in the tails of its bands. Against 10 measured activation energies of H₂'s reaction with dangling bonds and of the H's loss, with zero-point terms, HSE06 was 0.35 eV off on average (16% of their size). That missed our marks, but beat predicting no change between like cases. The others' mean misses were: HISS 0.36 eV (17%), r²SCAN 0.39 eV (18%). At the Si and Ge of a channel, its barriers counted from H₂ in the gas were on average 0.33 eV too low (21%), and its energies to free an H atom 0.48 eV too high (18%). Some of the measured barriers count from H₂ dissolved in the oxide, which could move that first error by 0.1 eV (6%) either way. Those are all in Si, SiGe, SiC or SiO₂, and no other material's, passivant's or step's energy was checked. r²SCAN's anharmonic X–H stretches were on average 2.6% from 12 measured ones, some of them on free surfaces. That failed our check, as it did no better between like cases than predicting no change. Against 10 measured levels of dangling bonds at Si and SiC under SiO₂, HSE06 was 0.58 eV off on average (28% of the gap). That failed our check, as it did no better between like cases than predicting no change. On Si its +1/0 levels were on average 0.31 eV too low (28%), and its 0/−1 levels 0.13 eV too high (12%). On SiC those of a C adatom over a second-layer C, which may not be the measured centre, were 2.01 eV too high (62%). On the hollow site, which was tried afterwards, its +1/0 level was 0.43 eV too low (13%), and its 0/−1 level 0.92 eV too high (28%). Against 46 measured levels of main-group defects in bulk crystals, placed in the middle of such stacks' channels, HSE06 gave a value for 43, and was 0.13 eV off on average (7% of the gap). That missed our marks, but beat predicting no change between like cases. Against 24 measured levels of transition metals placed likewise, HSE06 was 0.18 eV off on average (13% of the gap). That passed our check. Against 9 measured levels in insulators, which are less surely assigned, HSE06 gave a value for 7, and was 0.54 eV off on average (8% of the insulator's calculated gap), mostly too low. That missed our marks, but beat predicting no change between like cases. Against 36 measured valence offsets at insulators, HSE06 was 0.73 eV off on average (36% of their size), mostly too low. That missed our marks, but beat predicting no change between like cases. HSE06's isotropic hyperfine couplings were a median of 22% from 9 measured ones. That missed our marks, but beat predicting no change between like cases. For SiO₂ on the polar faces of 4H-SiC, the HSE06 barrier for holes from 4H-SiC into amorphous SiO₂, at its (0001) face, is 0.64 eV (23%) under the median of 4 laboratories' measurements, which span 1.1 eV. For SiO₂ on the polar faces of 4H-SiC, the HSE06 barrier for electrons from the valence edge of 4H-SiC into amorphous SiO₂, at its (0001) face, is 0.72 eV (12%) under one laboratory's measurement."], "members": [{"member": "F", "HSE06": 3.11, "HISS": 3.78, "TASK": 2.63, "r²SCAN": 2.68}, {"member": "H", "note": "In HSE06's charge +3 the passivant has left the vacancy's neighbours, and bonds only to O251. That charge's energies and levels are those of the open vacancy with the passivant beside it. In HSE06's charge +2 the passivant has left the vacancy's neighbours, and bonds only to O251. That charge's energies and levels are those of the open vacancy with the passivant beside it.", "HSE06": 3.2, "HISS": 3.83, "TASK": 2.78, "r²SCAN": 2.78}], "agreement": {"margin": 0.05, "HISS against HSE06": {"on_each_member's_sign": {"agree": 2, "disagree": 0}, "on_each_pair's_order": {"agree": 0, "disagree": 0, "too_close_to_tell": 1}, "mean_difference": 0.65, "mean_absolute_difference_as_percent_of_the_mean_size": 20.6, "mean_absolute_difference_in_changes_between_members_as_percent_of_their_mean_size": 44.4}, "TASK against HSE06": {"on_each_member's_sign": {"agree": 2, "disagree": 0}, "on_each_pair's_order": {"agree": 1, "disagree": 0}, "mean_difference": -0.45, "mean_absolute_difference_as_percent_of_the_mean_size": 14.3, "mean_absolute_difference_in_changes_between_members_as_percent_of_their_mean_size": 66.7}, "r²SCAN against HSE06": {"on_each_member's_sign": {"agree": 2, "disagree": 0}, "on_each_pair's_order": {"agree": 1, "disagree": 0}, "mean_difference": -0.425, "mean_absolute_difference_as_percent_of_the_mean_size": 13.5, "mean_absolute_difference_in_changes_between_members_as_percent_of_their_mean_size": 11.1}}}]}